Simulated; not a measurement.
{"formula": "Ir3Ga7", "space_group": "Im-3m", "property": "Bader charges", "method": {"name": "r²SCAN, with Bader's analysis of the density", "program": "our DFT code", "known_error": "In our tests on over 100 crystals, our DFT code's and VASP's mean charges of an element differed by 0.01 e in the median, and by about 0.3 e at most, in perchlorates, where our DFT code's match a calculation with all the electrons."}, "notes": ["Sites are numbered by element in the order of the structure's list, and are given only where an element's atoms differ by 0.05 e or more.", "A Bader charge is not an oxidation state: in a salt it's usually smaller, and in an alloy it also counts how the atoms share the space.", "Our own script averages the atoms' charges, and gives any maximum of the density on a bond between two like atoms of a non-metal or metalloid to those atoms.", "Electrons between the atoms, as in an electride, count as an atom's unless the density has a maximum there.", "The values leave out spin–orbit coupling."], "structure": {"cell": {"a": 8.768}, "sites": [["Ir", "12e", 0.3423, 0, 0], ["Ga", "12d", 0.25, 0, 0.5], ["Ga", "16f", 0.1552, 0.1552, 0.1552]], "relaxed_in": "r²SCAN", "starting_structure": "a calculated one from the Alexandria database"}, "values": {"mean_charges_e": {"Ir": -1.32, "Ga": 0.57}, "charges_of_unlike_sites_e": {"Ga1": 0.62, "Ga2": 0.53}, "mean_basin_volumes_Å3": {"Ir": 21.8, "Ga": 14.7}}, "ground_state": {"method": "r²SCAN", "program": "our DFT code", "energy_above_hull_meV_per_atom": 88, "magnetic_order": "none"}, "run_times": {"this_property": ["Our DFT code, r²SCAN single point with Bader charges (20 atoms, 7×7×7 k-mesh): 64 s on 4 vCPUs (Intel Xeon)."]}}